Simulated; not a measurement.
{"formula": "SiO2", "space_group": "Cc", "property": "self-trapping of a carrier as a small polaron", "of": {"carrier": "electron"}, "method": {"name": "r²SCAN supercell at one k-point, searched from several distortions in PBEsol, with the carrier's self-interaction avoided by taking its energy from an orbital of the distorted, neutral cell and its forces from a run with a twentieth of it", "program": "VASP 6.6.1, with our DFT code for the permittivities", "known_error": "In 34 cases in oxides and halides, of which only three were free holes, it agreed with measurement on whether a carrier traps itself."}, "notes": ["A starting distortion around a single atom was calculated for Si, and for no other element.", "Only a few of the crystal's bonds and sites were distorted, so a trap elsewhere isn't ruled out.", "The remaining notes are on the crystal's structure and ground state.", "The gap in r²SCAN is typically 20 to 30% too narrow, by our tests."], "caution": "The crystal's structure or ground state is in some doubt; see the notes after the results.", "structure": {"cell": {"a": 5.053, "b": 8.613, "c": 8.282, "beta": 91.94}, "sites": [["Si", "4a", 0, 0.1262, 0], ["Si", "4a", 0.0026, 0.2096, 0.6257], ["O", "4a", 0.2995, 0.1562, 0.0661], ["O", "4a", 0.301, 0.2705, 0.6041], ["O", "4a", 0.4402, 0.4433, 0.0183], ["O", "4a", 0.4624, 0.328, 0.313]], "relaxed_in": "r²SCAN", "starting_structure": "a calculated one from the Materials Project"}, "values": {"trapping_energy_eV": 0.0}, "ground_state": {"method": "r²SCAN", "program": "our DFT code", "energy_above_hull_meV_per_atom": 8, "magnetic_order": "none"}, "notes_on_the_results": {"notes": ["The supercell has 48 atoms, and its images lie 9.6 Å apart. In that cell, at one mean-value k-point, away from Γ, VASP relaxed three starting distortions with PBEsol, in which none bound the electron, and then the likeliest of them with r²SCAN. In r²SCAN, at that k-point, the undistorted cell's lowest empty orbital is 74% on O and 26% on Si, counting only what lies within spheres about the atoms, which would miss much of it if it is s-like.", "No self-trapped electron was found. From the likeliest starting structure it spread too far to count as localised in both functionals, even when the forces that it exerts on the atoms were artificially increased. So the trapping energy is given as 0. A large polaron, wider than the cell, isn't ruled out.", "The remaining notes are on the crystal's structure and ground state.", "The crystal lies 8 meV per atom above another structure of this formula, a measured one (COD 9005017) in space group P3_221."]}, "run_times": {"this_property": ["Our DFT code, r²SCAN single point (12 atoms, 48 k-points): 7 s on 4 vCPUs (AMD EPYC).", "Our DFT code, r²SCAN DFPT Γ-point phonons, permittivity and Born charges with their ground state (12 atoms, 48 k-points, further k-points of its own for the field's response): 19 s on 16 vCPUs (AMD EPYC).", "pydefect, finite-size charge corrections, 2 runs: 3 s each on 4 vCPUs (AMD EPYC)."]}}